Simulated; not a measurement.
{"formula": "Bi2IrO6", "space_group": "Pc", "property": "surface energy and work function", "of": {"face": "(1 0 0)", "terminations": ["half a plane of O, with Bi at 0.98 Å beneath it as cut", "half a plane of O, with O at 1.42 Å and Ir at 1.86 Å beneath it as cut"]}, "method": {"name": "r²SCAN on a slab", "program": "dft", "known_error": "In our r²SCAN tests on four faces of Fe and Ni, work functions were 0.25 to 1.0 eV too low, and Fe's mean surface energy matched measurement; other magnets' are untested."}, "notes": ["The slab was started in the crystal's magnetic order, and no other was tried at the face.", "The surface stress is rough: in our test on one face of a metal, it went from 0.8 to 1.9 N/m with the mesh and the thickness.", "The moments are sizes, for each element's outermost atoms, however deep those lie. Each is within a sphere whose radius is about 0.4 of its atom's shortest bond, so a change in that bond at the face changes the value by that alone.", "The cut leaves half of one plane on each side, and a face that ends in a whole plane can have very different values.", "The cut breaks 7.2 Bi–O (2.39 to 2.51 Å) and 3.6 Ir–O (1.91 Å) bonds per nm², besides 7.2 Bi–O (2.98 Å) contacts, for the two new faces together.", "The slab's two sides differ, so its energy and stress are their means, and any pair of numbers is in the order of the terminations.", "The slab is bare and stoichiometric. A learned potential (PET-OMat) chose its cut and starting positions, from which r²SCAN relaxed it, with its middle held. A reconstruction may have been missed, and no other thickness was tried.", "The values leave out spin–orbit coupling.", "The remaining notes are on the crystal's structure and ground state.", "Without a U, r²SCAN can turn an insulating oxide or halide with moments into a metal.", "The magnetic orders were compared without spin–orbit coupling, which is strong on Ir, and can change which is lowest.", "r²SCAN can give a metal moments that are too large, or that the real one lacks, and can choose the wrong order."], "caution": "The crystal's structure or ground state is in some doubt; see the notes after the results.", "values": {"mean_surface_energy_J_per_m2": 1.04, "work_function_eV": [4.86, 6.62], "mean_tensile_surface_stress_averaged_over_directions_N_per_m": -0.3, "outer_atoms_move_out_from_slab_middle_A": [{"O": -0.09}, {"O": -0.19}], "moment_within_spheres_of_topmost_atoms_μB": [{"Ir": 0.79}, {"Ir": {"least": 0.16, "greatest": 0.69}}], "their_moment_within_spheres_in_the_crystal_μB": [{"Ir": 0.8}, {"Ir": 0.8}]}, "structure": {"cell": {"a": 8.783, "b": 5.273, "c": 5.273, "beta": 106.88}, "sites": [["Bi", "2a", 0, 0.2373, 0], ["Bi", "2a", 0.3157, 0.2637, 0.6532], ["Ir", "2a", 0.6539, 0.2494, 0.2643], ["O", "2a", 0.1525, 0.0076, 0.8086], ["O", "2a", 0.159, 0.4916, 0.3129], ["O", "2a", 0.4325, 0.3274, 0.1432], ["O", "2a", 0.6019, 0.0486, 0.5361], ["O", "2a", 0.6997, 0.4483, 0.9863], ["O", "2a", 0.874, 0.1717, 0.3788]], "relaxed_in": "r²SCAN", "starting_structure": "a guess, made by putting other elements into another crystal's structure, and relaxing or resizing it with learned potentials", "slab": {"atoms": 72, "thickness_A": 16.8, "surface_cell": {"a": 5.27, "b": 10.55, "gamma": 90.0}}}, "ground_state": {"method": "r²SCAN", "program": "dft", "energy_above_hull_meV_per_atom": 16, "magnetic_order": "antiferromagnetic"}, "notes_on_the_results": {"notes": ["Another cut of this face gives 1.06 J/m², as the mean of its two sides.", "The remaining notes are on the crystal's structure and ground state.", "Learned potentials relaxed some other structures of this formula and put them higher, and DFT didn't calculate them, so one may still be lower.", "Spin–orbit coupling takes the ground state's density of states at the Fermi level from 0.07 to 0.17 per eV per atom."]}, "run_times": {"this_property": ["The learned potential PET-OMat, first guess at the structure, which DFT may not use (18 atoms): 9 s on 4 vCPUs (AMD EPYC).", "The learned potential PET-OMat, screening and relaxations of candidate slabs, 5 runs: from 75 s (at most 96 atoms, 1 face) to 8.2 min (at most 96 atoms, 15 faces) on 16 vCPUs (AMD EPYC), summing to 19 min.", "r²SCAN relaxation in a fixed cell, 7 runs (spin-polarised, cell with vacuum): from 5.3 min (36 atoms, 35 k-points, 10 steps) to 13 min (72 atoms, 28 k-points, 10 steps) on 16 vCPUs (AMD EPYC), summing to 59 min.", "r²SCAN single point, 7 runs (spin-polarised): from 2.9 min (18 atoms, 1,001 k-points) to 11 min (72 atoms, 66 k-points, cell with vacuum) on 16 vCPUs, summing to 43 min.", "r²SCAN single point, 2 runs (spin-polarised): 3.8 min (36 atoms, 528 k-points) and 5.3 min (72 atoms, 66 k-points, cell with vacuum) on 32 vCPUs (AMD EPYC).", "r²SCAN single point with band energies (36 atoms, 77 k-points, bands at 29 k-points, spin-polarised, cell with vacuum): 6.1 min on 16 vCPUs (AMD EPYC).", "Together these used 39 vCPU-hours.", "These runs were for 5 cuts of its faces together."]}}